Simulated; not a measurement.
{"formula": "La4PdIn12", "space_group": "Im-3m", "property": "orbital make-up of the electronic states", "method": {"name": "r²SCAN, with Löwdin's projections of the states", "program": "our DFT code", "known_error": "In our tests on 61 crystals, our DFT code and VASP agreed within 0.05 eV on a centre and 1 point on a share nine times in ten, but another choice of orbitals often changes a share by 10 to 60% of itself, and typically moves a centre by 0.1 eV, or by 0.3 for an early metal's d and 0.7 for a metal's p."}, "notes": ["Our DFT code projects the states on free atoms' orbitals, made orthogonal by Löwdin's method, and our own script averages over energy, so counts and shares are approximate.", "A shell's centre is the mean energy of the middle 80% of its filled states, over all its element's atoms, and its marks are the means around their 10% and 90% points. Its count includes its share of the bonds, so a formally empty shell has one too.", "Energies are from the Fermi level, and states are counted down to −12 eV, or −17 for La 5d, In 5s and In 5p. A shell may have gaps between its marks, so its centre is a mean and needn't be a level. Weight in a distant band can pull a mark far out, and the centre too.", "Densities of states are of both spins, and are converged to about 5%, except beside narrow peaks and in dips. Those at the Fermi level are averaged over about 0.1 eV, so beside a steep edge they take in its tail.", "The rest of the states lies in shells that aren't named, such as most elements' outer s, or in no orbital, as between the atoms. Most metals' empty p shells aren't projected on, so their neighbours' counts and shares take in part of that weight.", "The d shell of La is wide enough to take in part of the neighbours' states, so its weight in the filled states and at the Fermi level can be too high.", "The f shell of La is empty in the free atom, so its count is mixed in from other states, and its weight in the filled states and at the Fermi level depends much on the projection.", "These states are calculated without spin–orbit coupling, which would split In 5p."], "structure": {"cell": {"a": 9.597}, "sites": [["La", "8c", 0.25, 0.25, 0.25], ["Pd", "2a", 0, 0, 0], ["In", "12d", 0.25, 0, 0.5], ["In", "12e", 0.285, 0, 0]], "relaxed_in": "r²SCAN", "starting_structure": "a calculated one from the Alexandria database"}, "values": {"filled_shells": {"La 5d": {"electrons_per_atom": 2.4, "centre_eV": -2.11, "lower_mark_eV": -5.8, "upper_mark_eV": -0.5}, "La 4f": {"electrons_per_atom": 0.1, "centre_eV": -1.19, "lower_mark_eV": -4.0, "upper_mark_eV": -0.2}, "Pd 4d": {"electrons_per_atom": 9.3, "centre_eV": -3.35, "lower_mark_eV": -4.5, "upper_mark_eV": -2.2}, "In 5s": {"electrons_per_atom": 1.1, "centre_eV": -5.36, "lower_mark_eV": -8.0, "upper_mark_eV": -2.2}, "In 5p": {"electrons_per_atom": 1.9, "centre_eV": -2.64, "lower_mark_eV": -6.7, "upper_mark_eV": -0.6}}, "states_at_the_fermi_level_per_eV_per_atom": 0.25, "mean_states_per_eV_per_atom_in_ranges_from_the_fermi_level": {"−1.5 to 0 eV": 0.57, "−0.3 to 0 eV": 0.34, "0 to 0.3 eV": 0.34, "0 to 1.5 eV": 0.54}, "shares_at_the_fermi_level_percent": {"In 5p": 43, "La 5d": 30, "In 5s": 14, "La 4f": 7, "Pd 4d": 2, "the rest": 4}, "states_at_the_fermi_level_per_eV_per_atom_of_its_element": {"La 5d": 0.31, "La 4f": 0.077, "Pd 4d": 0.086, "In 5s": 0.051, "In 5p": 0.15}}, "ground_state": {"method": "r²SCAN", "program": "our DFT code", "energy_above_hull_meV_per_atom": 0, "magnetic_order": "none"}, "notes_on_the_results": {"notes": ["Within 1.5 eV of the Fermi level the density of states, per eV and atom and averaged over about 0.1 eV, is highest (1.03) at the upper end of that range. Within 1.5 eV of the Fermi level it is lowest (0.25) at the Fermi level."]}, "run_times": {"this_property": ["Our DFT code, r²SCAN single point with density of states (17 atoms, 6×6×6 k-mesh, 10×10×10 k-mesh for the density of states): 30 s on 16 vCPUs (AMD EPYC)."]}}